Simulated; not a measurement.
{"series": "Wurtzites with 20 Mg on cation sites, in a cell of 48 formula units, stress-free", "what_changes": "the host", "about": "These values are gathered from the members' own records, and the series may have further members that aren't given here. A pair of members is compared in the methods that have both. The methods disagree on it if two put it in opposite orders, each by more than any stated margin, and it's otherwise too close to tell if one is within that margin. Signs are counted likewise. A percentage is null where the mean size is within the margin. Agreement between methods doesn't show that they're right.", "quantities": [{"quantity": "the rock salt phase's energy over the wurtzite phase's, in meV per formula unit", "methods_and_checks": ["DFT, from structures that the learned potential PET-MAD proposed. Each semilocal functional has its own relaxations, and any other method is a single point on those of r²SCAN+rVV10. Rock salt's cations are always quasi-random. The nearest checks against measurements follow, for r²SCAN+rVV10. The dopant's share past which rock salt is lower than wurtzite, against where it first appears in films: 33% off on 4 values (mark 25%). This missed our marks. It's 49% against 35 to 40% in AlScN, 37% against 58% in ZnMgO, and 19% against 30% in AlCrN."], "members": [{"member": "ZnO", "r²SCAN+rVV10": -19.3, "r²SCAN": 28.9, "PBEsol": 34.4, "LDA": 8.6, "HSE06": 78.7}, {"member": "BeO", "note": "No value, as the rock salt phase distorted past our own limit of 0.40 Å rms."}, {"member": "ZnS", "r²SCAN+rVV10": 278.9, "r²SCAN": 338.0, "PBEsol": 255.6, "LDA": 251.4, "HSE06": 353.4}], "agreement": {"margin": 2.0, "all methods": {"on_each_member's_sign": {"agree": 1, "disagree": 1}, "on_each_pair's_order": {"agree": 1, "disagree": 0}}, "r²SCAN against r²SCAN+rVV10": {"on_each_member's_sign": {"agree": 1, "disagree": 1}, "on_each_pair's_order": {"agree": 1, "disagree": 0}, "mean_difference": 53.7, "mean_absolute_difference_as_percent_of_the_mean_size": 36.0, "mean_absolute_difference_in_changes_between_members_as_percent_of_their_mean_size": 3.7}, "PBEsol against r²SCAN+rVV10": {"on_each_member's_sign": {"agree": 1, "disagree": 1}, "on_each_pair's_order": {"agree": 1, "disagree": 0}, "mean_difference": 15.2, "mean_absolute_difference_as_percent_of_the_mean_size": 25.8, "mean_absolute_difference_in_changes_between_members_as_percent_of_their_mean_size": 25.8}, "LDA against r²SCAN+rVV10": {"on_each_member's_sign": {"agree": 1, "disagree": 1}, "on_each_pair's_order": {"agree": 1, "disagree": 0}, "mean_difference": 0.2, "mean_absolute_difference_as_percent_of_the_mean_size": 18.6, "mean_absolute_difference_in_changes_between_members_as_percent_of_their_mean_size": 18.6}, "HSE06 against r²SCAN+rVV10": {"on_each_member's_sign": {"agree": 1, "disagree": 1}, "on_each_pair's_order": {"agree": 1, "disagree": 0}, "mean_difference": 86.2, "mean_absolute_difference_as_percent_of_the_mean_size": 57.8, "mean_absolute_difference_in_changes_between_members_as_percent_of_their_mean_size": 7.9}}}, {"quantity": "the wurtzite phase's gap, in eV", "methods_and_checks": ["DFT, from structures that the learned potential PET-MAD proposed. Each semilocal functional has its own relaxations, and any other method is a single point on those of r²SCAN+rVV10. The gap counts a defect's level. The nearest checks against measurements follow. The HSE06 gap, against AlScN, AlBN, AlYN and ZnMgO films: 12% off on 13 values (mark 10%); the changes are 39% off; 7 of 8 go the right way. This missed our marks."], "members": [{"member": "ZnO", "r²SCAN+rVV10": 2.22, "r²SCAN": 2.25, "PBEsol": 1.65, "LDA": 1.77, "HSE06": 3.51}, {"member": "BeO", "r²SCAN+rVV10": 5.49, "r²SCAN": 5.43, "PBEsol": 4.63, "LDA": 4.95, "HSE06": 6.52}, {"member": "ZnS", "r²SCAN+rVV10": 3.23, "r²SCAN": 3.24, "PBEsol": 2.56, "LDA": 2.59, "HSE06": 3.87}], "agreement": {"margin": 0.03, "all methods": {"on_each_member's_sign": {"agree": 3, "disagree": 0}, "on_each_pair's_order": {"agree": 3, "disagree": 0}}, "r²SCAN against r²SCAN+rVV10": {"on_each_member's_sign": {"agree": 3, "disagree": 0}, "on_each_pair's_order": {"agree": 3, "disagree": 0}, "mean_difference": -0.00667, "mean_absolute_difference_as_percent_of_the_mean_size": 0.9, "mean_absolute_difference_in_changes_between_members_as_percent_of_their_mean_size": 2.8}, "PBEsol against r²SCAN+rVV10": {"on_each_member's_sign": {"agree": 3, "disagree": 0}, "on_each_pair's_order": {"agree": 3, "disagree": 0}, "mean_difference": -0.7, "mean_absolute_difference_as_percent_of_the_mean_size": 19.2, "mean_absolute_difference_in_changes_between_members_as_percent_of_their_mean_size": 8.9}, "LDA against r²SCAN+rVV10": {"on_each_member's_sign": {"agree": 3, "disagree": 0}, "on_each_pair's_order": {"agree": 3, "disagree": 0}, "mean_difference": -0.543, "mean_absolute_difference_as_percent_of_the_mean_size": 14.9, "mean_absolute_difference_in_changes_between_members_as_percent_of_their_mean_size": 5.8}, "HSE06 against r²SCAN+rVV10": {"on_each_member's_sign": {"agree": 3, "disagree": 0}, "on_each_pair's_order": {"agree": 3, "disagree": 0}, "mean_difference": 0.987, "mean_absolute_difference_as_percent_of_the_mean_size": 27.1, "mean_absolute_difference_in_changes_between_members_as_percent_of_their_mean_size": 19.9}}}, {"quantity": "the barrier to uniform reversal by the layered hexagonal structure, in meV per formula unit", "methods_and_checks": ["DFT, from structures that the learned potential PET-MAD proposed. Each semilocal functional has its own relaxations, and any other method is a single point on those of r²SCAN+rVV10. A barrier is its top over the starting state, so it leaves out the larger climb from any lower structure on the way. Barriers have no measured values. The nearest checks against measurements follow, for r²SCAN+rVV10. The steepest slope of a uniform reversal's energy against its polarisation, in stress-free cells, against alloy films' coercive fields: 4.0 times as large on 9 values (mark 50%). This missed our marks. In clamped AlScN it's 6 times. Films switch by nuclei and moving walls. That slope's relative changes, against those of coercive fields: the changes are 39% off; 12 of 14 go the right way. This met our marks."], "members": [{"member": "ZnO", "r²SCAN+rVV10": 40.1, "r²SCAN": 47.7, "PBEsol": 46.2, "LDA": 42.7, "HSE06": 56.6}, {"member": "BeO", "r²SCAN+rVV10": 165.3, "r²SCAN": 163.4, "PBEsol": 159.3, "LDA": 168.0, "HSE06": 164.3}, {"member": "ZnS", "r²SCAN+rVV10": 228.7, "r²SCAN": 236.6, "PBEsol": 208.5, "LDA": 218.9, "HSE06": 228.7}], "agreement": {"margin": 2.0, "all methods": {"on_each_member's_sign": {"agree": 3, "disagree": 0}, "on_each_pair's_order": {"agree": 3, "disagree": 0}}, "r²SCAN against r²SCAN+rVV10": {"on_each_member's_sign": {"agree": 3, "disagree": 0}, "on_each_pair's_order": {"agree": 3, "disagree": 0}, "mean_difference": 4.53, "mean_absolute_difference_as_percent_of_the_mean_size": 4.0, "mean_absolute_difference_in_changes_between_members_as_percent_of_their_mean_size": 5.2}, "PBEsol against r²SCAN+rVV10": {"on_each_member's_sign": {"agree": 3, "disagree": 0}, "on_each_pair's_order": {"agree": 3, "disagree": 0}, "mean_difference": -6.7, "mean_absolute_difference_as_percent_of_the_mean_size": 7.4, "mean_absolute_difference_in_changes_between_members_as_percent_of_their_mean_size": 13.9}, "LDA against r²SCAN+rVV10": {"on_each_member's_sign": {"agree": 3, "disagree": 0}, "on_each_pair's_order": {"agree": 3, "disagree": 0}, "mean_difference": -1.5, "mean_absolute_difference_as_percent_of_the_mean_size": 3.5, "mean_absolute_difference_in_changes_between_members_as_percent_of_their_mean_size": 6.6}, "HSE06 against r²SCAN+rVV10": {"on_each_member's_sign": {"agree": 3, "disagree": 0}, "on_each_pair's_order": {"agree": 3, "disagree": 0}, "mean_difference": 5.17, "mean_absolute_difference_as_percent_of_the_mean_size": 4.0, "mean_absolute_difference_in_changes_between_members_as_percent_of_their_mean_size": 9.3}}}, {"quantity": "the barrier on the lowest free path found, in meV per formula unit", "methods_and_checks": ["DFT, from structures that the learned potential PET-MAD proposed. Each semilocal functional has its own relaxations, and any other method is a single point on those of r²SCAN+rVV10. A barrier is its top over the starting state, so it leaves out the larger climb from any lower structure on the way. On a free path the rows of atoms needn't reverse in step, so its barrier depends on the cell's size. The main method is r²SCAN+rVV10. The other methods have only the saddle that is highest in the main one. Barriers have no measured values. The nearest checks against measurements follow, for r²SCAN+rVV10. The steepest slope of a uniform reversal's energy against its polarisation, in stress-free cells, against alloy films' coercive fields: 4.0 times as large on 9 values (mark 50%). This missed our marks. In clamped AlScN it's 6 times. Films switch by nuclei and moving walls. That slope's relative changes, against those of coercive fields: the changes are 39% off; 12 of 14 go the right way. This met our marks."], "members": [{"member": "ZnO", "note": "Its rows are in step at its top.", "r²SCAN+rVV10": 40.1, "r²SCAN": 47.6, "PBEsol": 46.1, "LDA": 42.6, "HSE06": 56.6}, {"member": "BeO", "note": "Its own record lists a doubt. r²SCAN+rVV10 found no saddle near the free path's top, which was only relaxed across PET-MAD's path, and wasn't relaxed in other functionals. The free path's top lies at 1.63 eV a cell in PET-MAD and 1.32 in r²SCAN+rVV10, where an atom has moved 0.70 Å from the path. So the search is a poor guide here, and it wasn't tested that this saddle still joins the two states.", "r²SCAN+rVV10": 27.5, "HSE06": 21.1}, {"member": "ZnS", "r²SCAN+rVV10": 70.4, "r²SCAN": 64.8, "PBEsol": 64.5, "LDA": 71.4, "HSE06": 60.0}], "agreement": {"margin": 2.0, "all methods": {"on_each_member's_sign": {"agree": 3, "disagree": 0}, "on_each_pair's_order": {"agree": 3, "disagree": 0}}, "HSE06 against r²SCAN+rVV10": {"on_each_member's_sign": {"agree": 3, "disagree": 0}, "on_each_pair's_order": {"agree": 3, "disagree": 0}, "mean_difference": -0.1, "mean_absolute_difference_as_percent_of_the_mean_size": 24.1, "mean_absolute_difference_in_changes_between_members_as_percent_of_their_mean_size": 62.7}, "r²SCAN against r²SCAN+rVV10": {"on_each_member's_sign": {"agree": 2, "disagree": 0}, "on_each_pair's_order": {"agree": 1, "disagree": 0}, "mean_difference": 0.95, "mean_absolute_difference_as_percent_of_the_mean_size": 11.9, "mean_absolute_difference_in_changes_between_members_as_percent_of_their_mean_size": 43.2}, "PBEsol against r²SCAN+rVV10": {"on_each_member's_sign": {"agree": 2, "disagree": 0}, "on_each_pair's_order": {"agree": 1, "disagree": 0}, "mean_difference": 0.05, "mean_absolute_difference_as_percent_of_the_mean_size": 10.8, "mean_absolute_difference_in_changes_between_members_as_percent_of_their_mean_size": 39.3}, "LDA against r²SCAN+rVV10": {"on_each_member's_sign": {"agree": 2, "disagree": 0}, "on_each_pair's_order": {"agree": 1, "disagree": 0}, "mean_difference": 1.75, "mean_absolute_difference_as_percent_of_the_mean_size": 3.2, "mean_absolute_difference_in_changes_between_members_as_percent_of_their_mean_size": 5.0}}}, {"quantity": "the polarisation that reverses by the layered hexagonal structure, in μC/cm²", "methods_and_checks": ["DFT, from structures that the learned potential PET-MAD proposed. Each semilocal functional has its own relaxations, and any other method is a single point on those of r²SCAN+rVV10. The nearest checks against measurements follow, for r²SCAN+rVV10. The polarisation, against the remanent one of AlScN, AlBN, AlYN, AlGdN, GaScN and ZnMgO films: 7% off on 15 values (mark 10%); the changes are 37% off; 6 of 6 go the right way. This met our marks."], "members": [{"member": "ZnO", "r²SCAN+rVV10": 81.5, "r²SCAN": 81.3, "PBEsol": 81.6, "LDA": 83.8}, {"member": "BeO", "r²SCAN+rVV10": 93.7, "r²SCAN": 93.5, "PBEsol": 93.3, "LDA": 95.3}, {"member": "ZnS", "r²SCAN+rVV10": 60.4, "r²SCAN": 59.9, "PBEsol": 60.4, "LDA": 61.9}], "agreement": {"margin": 0.3, "all methods": {"on_each_member's_sign": {"agree": 3, "disagree": 0}, "on_each_pair's_order": {"agree": 3, "disagree": 0}}, "r²SCAN against r²SCAN+rVV10": {"on_each_member's_sign": {"agree": 3, "disagree": 0}, "on_each_pair's_order": {"agree": 3, "disagree": 0}, "mean_difference": -0.3, "mean_absolute_difference_as_percent_of_the_mean_size": 0.4, "mean_absolute_difference_in_changes_between_members_as_percent_of_their_mean_size": 0.9}, "PBEsol against r²SCAN+rVV10": {"on_each_member's_sign": {"agree": 3, "disagree": 0}, "on_each_pair's_order": {"agree": 3, "disagree": 0}, "mean_difference": -0.1, "mean_absolute_difference_as_percent_of_the_mean_size": 0.2, "mean_absolute_difference_in_changes_between_members_as_percent_of_their_mean_size": 1.5}, "LDA against r²SCAN+rVV10": {"on_each_member's_sign": {"agree": 3, "disagree": 0}, "on_each_pair's_order": {"agree": 3, "disagree": 0}, "mean_difference": 1.8, "mean_absolute_difference_as_percent_of_the_mean_size": 2.3, "mean_absolute_difference_in_changes_between_members_as_percent_of_their_mean_size": 2.4}}}]}